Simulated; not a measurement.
{"formula": "CrPTe", "space_group": "P2_13", "property": "magnetic ordering temperature, exchange couplings and magnons", "method": {"name": "r²SCAN linear response, with a classical Monte Carlo", "program": "The DFT code and UppASD 6.0.2", "known_error": "On insulators it came within a fifth of the measured ordering temperature for 10 of 16 in our first test, but within a quarter for only 3 of 11 in a second, where it gave 0.5 to 5 times the measured one."}, "notes": ["The spins are turned slightly, with all the electrons free to relax, and the energy is mapped on E = −Σ J e·e over pairs of unit vectors, so a positive J favours parallel spins.", "The magnons are from linear spin-wave theory without anisotropy.", "The response is on a k-mesh of 108 points, with 132 empty bands and a smearing of 0.05 eV.", "The Curie–Weiss temperature is much rougher than an ordering temperature, and can have the wrong sign where couplings compete.", "A coupling's neighbours are the number of such pairs that an atom of its first site has, on average.", "With the same couplings, quantum spins S would have mean-field and Curie–Weiss temperatures (S + 1)/S times as large as these classical ones.", "For Cr, Mn, Fe and Ni, r²SCAN's couplings are about 1.1 to 1.7 times too strong (judging by Alaei et al., arXiv:2504.15764). Classical spins order too low, which partly hides that in the temperature.", "The values leave out spin–orbit coupling.", "The remaining notes are on the crystal's structure and ground state.", "r²SCAN can choose the wrong magnetic order, or give one to a crystal that really has none."], "caution": "The crystal's structure or ground state is in some doubt; see the notes after the results.", "structure": {"cell": {"a": 6.247}, "sites": [["Cr", "4a", 0.024, 0.024, 0.024], ["P", "4a", 0.6148, 0.6148, 0.6148], ["Te", "4a", 0.3833, 0.3833, 0.3833]], "relaxed_in": "r²SCAN", "starting_structure": "a guess, made by putting other elements into a known structure and scaling its cell"}, "values": {"curie_temperature_K": 530, "mean_field_temperature_K": 686, "curie_weiss_temperature_K": 686, "model_keeps_the_order": true, "magnon_bandwidth_meV": 168, "spin_wave_stiffness_meV_Å2": 382, "exchange_stiffness_pJ_per_m": 7.5, "mean_spins_with_what_they_induce_μB": {"Cr": 3.0}, "chief_couplings": [{"pair": "Cr–Cr", "distance_Å": 4.22, "neighbours": 6, "J_meV": 21.9}, {"pair": "Cr–Cr", "distance_Å": 4.64, "neighbours": 6, "J_meV": 8.1}, {"pair": "Cr–Cr", "distance_Å": 6.25, "neighbours": 6, "J_meV": -0.5}, {"pair": "Cr–Cr", "distance_Å": 7.29, "neighbours": 6, "J_meV": -0.8}, {"pair": "Cr–Cr", "distance_Å": 9.6, "neighbours": 6, "J_meV": 1.2}]}, "ground_state": {"method": "r²SCAN", "program": "dft", "energy_above_hull_meV_per_atom": 61, "magnetic_order": "ferromagnetic"}, "notes_on_the_results": {"notes": ["In this calculation it is an insulator. The moment on P (0.15 μB) counts as induced, and not as a spin.", "All of one atom's couplings add up to: Cr +177 meV. The model fades them out between 7 and 14 Å, and each sum is of the faded ones, though the chief couplings are given whole.", "In the model this order is stable against every small turn, so no spiral, canting or other order lies lower.", "The remaining notes are on the crystal's structure and ground state.", "Without a U, the gap in r²SCAN of a compound with moments on an open d shell can be several times too narrow."]}, "run_times": {"this_property": ["r²SCAN single point with exchange couplings (12 atoms, 108 k-points, spin-polarised): 1.8 min on 16 vCPUs (AMD EPYC).", "UppASD, classical Heisenberg Monte Carlo temperature scan with the model's ground state and spin waves (4 spins and 400 couplings per cell, supercells of some thousands of spins): 29 s on 16 vCPUs (AMD EPYC).", "Together these used 36 vCPU-minutes."]}}